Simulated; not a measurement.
{"material": "amorphous Ge₃₈Sb₁₉S₄₃", "nominal_atomic_percent": {"Ge": 38.0, "S": 43.0, "Sb": 19.0}, "how_its_cells_were_made": "A learned potential (a NEP) cooled 6 melts of about 100 atoms (starting temperature 1200 K) at 0.7 K/ps, under 0.3 GPa, and another, PET-MAD, annealed them. VASP, in r²SCAN+rVV10 without spin, then relaxed each glass's atoms and volume at 0 K. The melts were cooled under a load, which was chosen to bring six trial glasses near their measured densities. So fast a quench leaves more disorder than a real glass has, and the composition may really crystallise or unmix.", "cell": "Number 3 of 6. One cell's values scatter about the glass's.", "atoms_in_the_cell": {"Ge": 37, "S": 42, "Sb": 18}, "structure": {"method": "A learned potential's quench, last relaxed in r²SCAN+rVV10 by our DFT code.", "cubic_cell_side_angstrom": 13.492, "positions_angstrom": {"Ge": [[3.29, 7.79, 4.65], [9.37, 11.43, 6.43], [6.19, 10.75, 3.97], [1.82, 2.17, 5.02], [0.93, 8.4, 10.38], [3.64, 5.29, 7.78], [3.53, 6.71, 2.22], [10.38, 11.84, 3.35], [10.1, 6.68, 5.88], [9.26, 0.34, 2.28], [13.11, 6.99, 4.11], [10.18, 6.52, 0.68], [6.91, 8.25, 0.21], [10.88, 7.66, 12.1], [0.4, 10.02, 6.85], [7.53, 6.84, 3.29], [13.26, 2.4, 10.99], [3.74, 10.64, 6.77], [0.43, 5.31, 5.75], [13.06, 2.66, 8.49], [6.95, 5.76, 6.46], [5.5, 10.21, 0.64], [4.01, 7.21, 11.86], [7.83, 12.44, 12.73], [1.09, 0.02, 0.05], [3.84, 2.04, 1.44], [9.07, 8.76, 1.22], [7.03, 1.29, 2.67], [7.36, 8.76, 11.38], [5.59, 13.2, 3.86], [9.76, 1.15, 8.56], [12.02, 10.64, 9.8], [1.84, 11.94, 3.33], [12.42, 6.81, 1.68], [12.59, 0.82, 2.59], [6.8, 0.21, 6.98], [1.31, 12.31, 10.22]], "S": [[4.11, 11.95, 8.52], [10.66, 5.05, 7.21], [7.1, 11.7, 1.21], [4.95, 0.65, 5.82], [5.48, 6.56, 8.03], [9.58, 0.14, 0.01], [1.36, 1.54, 7.55], [0.45, 0.29, 4.33], [10.7, 1.97, 2.93], [2.74, 5.49, 5.64], [2.33, 11.91, 5.64], [5.73, 9.93, 6.03], [13.19, 0.2, 11.57], [6.1, 1.8, 0.7], [9.91, 1.51, 10.74], [2.16, 5.61, 9.37], [0.23, 1.94, 1.08], [11.32, 12.07, 5.34], [7.72, 2.08, 7.99], [2.99, 1.24, 12.73], [11.39, 1.78, 7.21], [9.58, 12.44, 8.6], [9.41, 5.49, 4.03], [12.2, 12.18, 1.98], [4.54, 9.84, 2.67], [2.49, 8.97, 7.53], [5.79, 6.18, 4.58], [8.28, 13.27, 5.41], [12.78, 8.63, 8.66], [0.34, 10.49, 11.48], [1.17, 8.58, 4.04], [6.78, 3.21, 3.81], [12.92, 6.84, 11.53], [3.75, 13.29, 2.51], [11.51, 8.23, 5.24], [13.38, 11.99, 8.37], [8.64, 10.68, 11.5], [8.25, 7.63, 6.66], [12.67, 9.04, 1.43], [4.61, 3.3, 7.81], [13.36, 3.37, 4.83], [2.26, 4.84, 2.26]], "Sb": [[10.97, 10.03, 13.3], [0.86, 5.54, 0.29], [9.14, 4.14, 13.45], [8.75, 9.6, 3.74], [6.62, 11.8, 8.85], [5.96, 5.9, 1.05], [4.9, 9.13, 10.26], [3.31, 1.71, 9.11], [8.5, 3.51, 5.56], [8.0, 4.89, 10.85], [5.91, 13.4, 11.18], [5.24, 4.85, 11.92], [13.03, 5.41, 8.28], [10.87, 3.76, 11.12], [4.08, 11.25, 12.07], [9.2, 7.39, 10.06], [2.33, 3.35, 11.36], [2.28, 8.04, 0.19]]}}, "density": {"method": "The volume that VASP's r²SCAN+rVV10 gave after the learned potential's quench.", "known_error": "It was about 4% under the measured density in 32 chalcogenide glasses and films.", "g_per_cm3": 4.21}, "thermal_conductivity": {"method": "Calculated by the harmonic theory of Allen and Feldman, in r²SCAN+rVV10 without spin, by our plane-wave PAW DFT code. That relaxed the cell's atoms again at its volume, to 0.003 eV/Å, and found its force constants by perturbation theory, at 300 eV and Γ. They were interpolated to 4×4×4 wavevectors. The long-ranged forces of the Born charges are left out in this cell, and the levels there are smeared by 0.05 eV. A mode's diffusivity sums its couplings to the others by the heat flux, and we gave that sum's delta function a Gaussian's standard deviation of 0.53 meV, which is four spacings of the lower half of the modes. The modes have Bose–Einstein statistics, and the structure is frozen at every temperature. Anharmonicity, the long free paths of sound waves, any electrons' heat and a film's interfaces are left out.", "known_error": "It usually reads low, and it failed its check on changes. For about 35 chalcogenide glasses and films at room temperature, it gave a median of about 0.75 of the measured value, and 0.6 to 1.15 for eight in ten. Most bulk selenides read about 0.7, as did Ge₂Sb₂Te₅, the best-measured film, while one laboratory's films and two Te-rich glasses mostly read high. It followed the changes among bulk Ge–Ga–Se glasses, but among like tellurides it did worse than assuming none. Other temperatures are unchecked, and many such glasses soften or crystallise below 600 K.", "at_300_k_w_per_m_k": 0.193, "along_x_y_and_z_at_300_k_w_per_m_k": [0.234, 0.156, 0.19], "by_temperature_w_per_m_k": {"100 K": 0.166, "150 K": 0.181, "200 K": 0.188, "250 K": 0.191, "300 K": 0.193, "400 K": 0.196, "500 K": 0.197, "600 K": 0.197}, "notes_on_the_results": {"cautions": ["Its response to a field was very uneven, or off by over 10% by the program's estimate, so it was run again without the field."]}}, "run_times": ["r²SCAN+rVV10 relaxation, perturbation theory with a field and Allen–Feldman sums in our DFT code (97 atoms): 517 s on 16 vCPUs (AMD EPYC).", "r²SCAN+rVV10 relaxation, perturbation theory and Allen–Feldman sums in our DFT code (97 atoms): 479 s on 16 vCPUs (AMD EPYC)."]}